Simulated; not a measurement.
{"formula": "KCo5S8", "space_group": "C2/m", "property": "band gap", "method": {"name": "HSE06, without phonons or spin–orbit coupling, but for the values that name the coupling", "program": "dft", "known_error": "In our tests on eight compounds of Cr, Fe, Co or Ni without moments, HSE06's gap was always wider than the measured one, by 0.5 to 2.3 eV, about as much as it lay above plain r²SCAN's."}, "notes": ["If this gap lies between the filled and the empty d levels of Co, HSE06 may overstate it, since in pyrite it sets such levels over 1 eV farther apart than GW does (Zhang and Jiang, 2021, Front. Chem. 9, 747972).", "HSE06's band edges were sought on its k-mesh, at points where the ground state's bands lie at or near their edges, and where its own levels pointed to a narrower gap. So a place that symmetry doesn't fix is usually taken from those bands, and is only rough.", "Coordinates of k are in the reciprocal axes of the conventional cell."], "values": {"band_gap_eV": 1.28, "gap_type": "indirect", "valence_top_at": "Γ", "conduction_bottom_at": "near k = (0.07, 0.2, 0.38)", "least_direct_gap_eV": 1.61, "least_direct_gap_at": "near k = (0.21, 0.07, 0.03)", "band_gap_with_spin_orbit_eV": 1.28}, "structure": {"cell": {"a": 17.245, "b": 3.332, "c": 8.204, "beta": 106.6}, "sites": [["K", "2a", 0, 0, 0], ["Co", "2d", 0, 0.5, 0.5], ["Co", "4i", 0.1591, 0, 0.4737], ["Co", "4i", 0.2035, 0, 0.8263], ["S", "4i", 0.0779, 0, 0.6353], ["S", "4i", 0.2608, 0, 0.3459], ["S", "4i", 0.3242, 0, 0.0184], ["S", "4i", 0.4151, 0, 0.6674]], "relaxed_in": "r²SCAN", "starting_structure": "a calculated one from the Alexandria database"}, "ground_state": {"method": "r²SCAN", "program": "dft", "energy_above_hull_meV_per_atom": 13, "band_gap_eV": 0.49, "magnetic_order": "none"}, "notes_on_the_results": {"notes": ["Spin–orbit coupling doesn't change the gap in r²SCAN on this structure, and so is taken not to change HSE06's."]}, "run_times": {"this_property": ["HSE06 single point with band energies, 2 runs (14 atoms, 80 k-points): 38 s (bands at 1 k-point) and 46 s (bands at 7 k-points) on 16 vCPUs (Intel Xeon).", "r²SCAN+SOC single point with band energies (14 atoms, 80 k-points, with a search for the band edges over many further k-points): 44 s on 16 vCPUs (Intel Xeon).", "Together these used 34 vCPU-minutes.", "Of these, the runs added for a study of the band edges with spin–orbit coupling (methods run: r²SCAN+SOC) used 12 vCPU-minutes.", "A calculation may also rest on runs that weren't added for it."]}}